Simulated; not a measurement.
{"formula": "IrBr3", "space_group": "C2/m", "property": "Seebeck coefficient against doping and temperature", "of": {"carriers": "electrons"}, "method": {"name": "Boltzmann equation at a constant relaxation time, on HSE06's bands with spin–orbit coupling, as our own script fitted them to its levels and r²SCAN's", "program": "The DFT code and BoltzTraP2 26.3.1", "known_error": "In our only tests with gaps over 1 eV in r²SCAN, on three oxides and TiCoSb, whose gaps reach 2.2 eV, it fell short of all 14 measured coefficients, typically by a third."}, "notes": ["BoltzTraP2 interpolated the bands from 307 k-points that symmetry leaves distinct, and misses further points near the edges by about 1 meV.", "Each mass is that of one parabolic band with as many electrons and the same conductivity or Seebeck coefficient.", "The values without an axis are for grains of all orientations side by side. In so low a symmetry the axes are the conductivity's principal ones, which are found anew at each doping and temperature.", "While one sign of carrier conducts, the coefficient depends on how the relaxation time changes with energy, and not on its length. The second set of values has scattering in proportion to the density of states, which in doped crystals missed measurements by more, nearly always falling short, and sometimes had the wrong sign.", "Doping only moves the Fermi level in the static crystal's bands, which is crude at 10²¹ per cm³. Phonon drag and polarons are left out, and whether the crystal can be so doped or so heated isn't calculated.", "The remaining notes are on the crystal's structure and ground state.", "In our tests on compounds of Rh, Ir, Pd, Pt or Au with oxygen or a halogen, the gap in r²SCAN+rVV10 was typically 30 to 50% narrower than HSE06's, which may itself be too wide."], "caution": "Some of these results are doubtful; see the notes after them.", "structure": {"cell": {"a": 6.35, "b": 11.003, "c": 6.318, "beta": 108.43}, "sites": [["Ir", "4g", 0, 0.1666, 0], ["Br", "4i", 0.2229, 0, 0.2334], ["Br", "8j", 0.2473, 0.3252, 0.2315]], "relaxed_in": "r²SCAN+rVV10", "starting_structure": "a calculated one from the Materials Project"}, "values": {"net_doping_per_cm3": [1e+18, 1e+19, 1e+20, 1e+21], "seebeck_coefficient_microvolt_per_K": {"300 K": [-666, -469, -280, -125], "600 K": [-773, -574, -377, -189], "900 K": [-817, -619, -421, -226]}, "seebeck_coefficient_with_scattering_by_density_of_states_microvolt_per_K": {"300 K": [-554, -357, -172, -46], "600 K": [-684, -486, -291, -119], "900 K": [-753, -555, -358, -172]}, "seebeck_coefficient_by_axis_microvolt_per_K": {"best conducting": {"300 K": [-653, -456, -266, -112], "600 K": [-760, -562, -365, -178], "900 K": [-809, -611, -413, -220]}, "second": {"300 K": [-711, -514, -324, -155], "600 K": [-798, -600, -402, -206], "900 K": [-825, -626, -428, -228]}, "third": {"300 K": [-647, -450, -260, -101], "600 K": [-762, -563, -367, -185], "900 K": [-826, -628, -430, -241]}}, "conductivity_over_relaxation_time_1e18_per_ohm_m_s": {"300 K": [0.018, 0.18, 1.7, 14], "600 K": [0.012, 0.12, 1.2, 11], "900 K": [0.0091, 0.091, 0.9, 8.3]}, "conductivity_over_relaxation_time_by_axis_1e18_per_ohm_m_s": {"best conducting": {"300 K": [0.032, 0.32, 3.1, 22], "600 K": [0.019, 0.19, 1.9, 16], "900 K": [0.014, 0.14, 1.4, 12]}, "second": {"300 K": [0.013, 0.13, 1.3, 14], "600 K": [0.012, 0.12, 1.2, 11], "900 K": [0.0097, 0.097, 0.97, 9.2]}, "third": {"300 K": [0.0089, 0.089, 0.84, 5.8], "600 K": [0.0051, 0.051, 0.5, 4.2], "900 K": [0.0038, 0.038, 0.38, 3.5]}}, "fermi_level_above_the_conduction_band_bottom_eV": {"300 K": [-0.13, -0.07, 0.0, 0.08], "600 K": [-0.34, -0.22, -0.1, 0.04], "900 K": [-0.57, -0.39, -0.21, -0.02]}, "conductivity_mass_in_electron_masses": {"300 K": [1.6, 1.6, 1.6, 2.0], "600 K": [2.3, 2.3, 2.4, 2.7], "900 K": [3.1, 3.1, 3.1, 3.4]}, "seebeck_mass_in_electron_masses": {"300 K": [3.8, 3.8, 4.0, 4.7], "600 K": [4.3, 4.3, 4.4, 4.4], "900 K": [4.1, 4.1, 4.1, 4.0]}, "highest_power_factor_over_relaxation_time_1e10_W_per_m_K2_s": {"300 K": 22, "600 K": 38, "900 K": 42}, "doping_at_that_power_factor_per_cm3": {"300 K": 7e+20, "600 K": 1e+21, "900 K": 1e+21}, "seebeck_coefficient_at_that_power_factor_microvolt_per_K": {"300 K": -143, "600 K": -189, "900 K": -226}, "gap_of_these_bands_eV": 2.73}, "ground_state": {"method": "r²SCAN+rVV10", "program": "dft", "energy_above_hull_meV_per_atom": 0, "magnetic_order": "none"}, "notes_on_the_results": {"notes": ["The bands are r²SCAN's, corrected by a fit to HSE06's own levels at 49 k-points. Near the edges the fit misses a point that is left out of it by about 4 meV, on average.", "The bands have a gap of 2.73 eV, against a gap of 1.71 eV in r²SCAN with spin–orbit coupling.", "Within 0.3 eV of their bottom, the conduction bands have minima at a point near k = (0.17, 1, 0.35) (2 valleys), at the zone-boundary point k = (0, 1, 0) (one valley, 0.05 eV higher), at a point near k = (0.29, 0.01, 0.2) (2 valleys, 0.07 eV higher), at the zone-boundary point k = (0.5, 0.5, −0.5) (one valley, 0.12 eV higher) and further off at other points. Here k is in the reciprocal axes of the conventional cell. Valleys with a barrier of under 15 meV between them count as one.", "The highest power factor is sought among the dopings of 10¹⁷ to 10²¹ per cm³ that give the coefficient the carriers' own sign, and leave the Fermi level within 0.5 eV of the gap. At 600 and 900 K it is still rising at one of those limits."]}, "run_times": {"this_property": ["r²SCAN single point, 2 runs (8 atoms): 8 s (45 k-points) and 12 s (192 k-points) on 4 vCPUs (AMD EPYC).", "r²SCAN single point with band energies, 3 runs (8 atoms, 45 k-points): from 7 s (bands at 33 k-points) to 14 s (bands at 119 k-points) on 4 vCPUs (AMD EPYC), summing to 28 s.", "r²SCAN+SOC single point with band energies, 7 runs (8 atoms, 45 k-points): from 7 s (bands at 10 k-points) to 22 s (bands at 106 k-points) on 16 vCPUs (AMD EPYC), summing to 87 s.", "Gaussian-process model of a hybrid's correction to the bands, 3 runs: 1 to 2 s each on 4 vCPUs (Intel Xeon), summing to 4 s.", "HSE06+SOC single point with band energies, 2 runs (8 atoms, 3×3×3 k-mesh, light settings): 65 s (bands at 22 k-points) and 65 s (bands at 17 k-points) on 16 vCPUs (AMD EPYC).", "BoltzTraP2, band interpolation and Boltzmann transport (8 atoms, 9 bands, 307 irreducible k-points): 6 s on 4 vCPUs (Intel Xeon).", "BoltzTraP2, band interpolation and search for valleys (8 atoms, 9 bands, 307 irreducible k-points): 3 s on 4 vCPUs (Intel Xeon).", "Together these used 62 vCPU-minutes."]}}